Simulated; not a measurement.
{"formula": "Ti3Mo2Au", "space_group": "P4/mmm", "property": "Mössbauer parameters", "of": {"nucleus": "197Au"}, "method": {"name": "r²SCAN", "program": "dft", "known_error": "Those of linear gold(I) were 11 to 38% too small, and those of square-planar gold(III) up to 1.9 mm/s off, most of all where the measured one is near zero."}, "notes": ["Spin–orbit coupling is left out, which can move the gradients at and beside Au. In our tests it moved some heavy elements' by next to nothing, and Bi's in Bi₂Se₃ by over half.", "The line was fitted to shifts from −1.47 to +2.45 mm/s, so one outside that range may be further off."], "structure": {"cell": {"a": 3.204, "c": 9.413}, "sites": [["Ti", "1a", 0, 0, 0], ["Ti", "2g", 0, 0, 0.3178], ["Mo", "2h", 0.5, 0.5, 0.1686], ["Au", "1d", 0.5, 0.5, 0.5]], "relaxed_in": "r²SCAN", "starting_structure": "a calculated one from the Alexandria database"}, "values": {"sites": {"Au": {"isomer_shift_mm_per_s": null, "quadrupole_splitting_mm_per_s": -3.03, "Vzz_1e21_V_per_m2": -28.6, "asymmetry": 0, "Vzz_axis": "along c (towards a neighbouring Mo)"}}}, "ground_state": {"method": "r²SCAN", "program": "dft", "energy_above_hull_meV_per_atom": 43, "magnetic_order": "none"}, "notes_on_the_results": {"notes": ["The parameters are for atoms at rest. Velocities are for the γ ray of 77.3 keV. The splitting has the sign of eQVzz, for the ground level's tabulated quadrupole moment Q of +547 mb (Stone, IAEA, INDC(NDS)-0833, 2021).", "At Au the isomer shift comes out as +5.48 mm/s.", "By Löwdin's projections in the DFT code, Au's d orbitals hold 9.57 electrons, and dxy + dx²−y² − (dxz + dyz)/2 − dz² is +0.05, with z along the axis of Vzz. These counts move charge from anions to cations, so they compare only between sites with like neighbours, and to about 0.03 electron. A positive imbalance makes Vzz more positive, but uneven p orbitals, which aren't counted, often outweigh it.", "The isomer shift is against a source in Pt, from the density at the nucleus by a straight line that is fitted to the measured shifts of 12 sites. It misses those by nearly a fifth of their range, so the shift isn't given as a value."]}, "run_times": {"this_property": ["r²SCAN single point with electric field gradients (6 atoms, 3,888 k-points): 63 s on 4 vCPUs (Intel Xeon).", "r²SCAN single point with electric field gradients on a coarser k-mesh as a check (6 atoms, 1,960 k-points): 22 s on 4 vCPUs (Intel Xeon).", "r²SCAN single point (6 atoms, 968 k-points): 16 s on 4 vCPUs (AMD EPYC).", "Together these used 6.7 vCPU-minutes."]}}